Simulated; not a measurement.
{"material": "amorphous Zn₅₁Ga₂₅Al₁₂In₁₂ oxide", "family": "amorphous oxide semiconductors", "design": {"base": "Zn", "second": "Ga", "second_percent": 25, "third": "Al", "third_percent": 12, "fourth": "In", "fourth_percent": 12}, "nominal_atomic_percent": {"Al": 5.35, "Ga": 11.14, "In": 5.35, "O": 55.46, "Zn": 22.72}, "method": "One cell of this glass, which learned potentials quenched from the melt and DFT then relaxed. One cell's values scatter about the glass's. Springs kept the hot anions from pairing. So fast a quench leaves more disorder than a real glass has, and the composition may really crystallise or unmix. VASP then calculated the cells in r²SCAN+rVV10 at one k-point, without spin. A cell counts as relaxed if no force is over 0.15 eV/Å. A learned potential proposes how the ions follow a strain or a field, and directions in which it slides are pinned. That can leave one cell's modulus a fifth too high. The moduli are Voigt's averages, an upper bound. Neighbours are counted within 1.32 times the cation's usual distance to its three nearest anions, and their means are over the cations. The mean bond length averages each kind of bond's median. The formation energy is from the elements' crystals and molecules, whose runs had their own cutoff and k-meshes, with no correction. The electrons' responses are plain r²SCAN's. The spectrum is of independent electrons on a finer mesh, with the empty bands raised by HSE06's shift. Tauc's line is fitted where α is 30,000 to 200,000 per cm, and no gap is given where it ends well below the cells' lowest transitions. The index is at 633 nm, from ε∞ in a finite field, with that spectrum's dispersion.", "check_against_measurements": {"summary": "Against measurements on dense films and bulk glasses of oxides and oxynitrides, this method's mean error, and its root-mean-square error in a change, were: density 1% low and 5% (45 cases); Young's modulus 18% low and 21% (29 cases); index 1% high and 3% (34 cases); dielectric constant κ 3% low and 37% (76 cases); Tauc gap 13% low and 23% (31 cases, and 1 with no value). Over amorphous materials of all sorts, they were 1% high and 2% for 50 bond lengths, and 1% high and 13% for 53 coordination numbers. No formation energy or thermal conductivity was compared.", "properties": {"density": {"bar": "met", "least_change_taken_as_resolved": "12%"}, "Young's modulus": {"bar": "missed, with an error in a change of 21% (23% among films), against a bar of 11% and 64% for predicting no change", "least_change_taken_as_resolved": "26%"}, "refractive index": {"bar": "missed, with an error in a change of 4.1% among films, against a bar of 3.5% and 19% for predicting no change", "least_change_taken_as_resolved": "7%"}, "dielectric constant κ": {"bar": "missed, with an error in a change of 37% (45% among films), against a bar of 15% and 90% for predicting no change", "least_change_taken_as_resolved": "57%"}, "mean bond length": {"bar": "missed, with an error in a change of 2.7% among films, against a bar of 2% and 22% for predicting no change", "least_change_taken_as_resolved": "4%"}, "mean coordination number": {"bar": "missed, with an error in a change of 13% (15% among films), against a bar of 10% and 69% for predicting no change", "least_change_taken_as_resolved": "17%"}}}, "atoms_in_the_cell": {"Al": 6, "Ga": 11, "In": 5, "O": 56, "Zn": 23}, "density_g_per_cm3": 5.247, "youngs_modulus_gpa": 97.016, "mean_coordination": 4.467, "mean_bond_length_angstrom": 1.969, "formation_energy_ev_per_atom": -1.934, "bulk_modulus_gpa": 88.448, "shear_modulus_gpa": 36.827, "failures": [], "structure_from_the_learned_potential": {"cubic_cell_side_angstrom": 10.759, "positions_angstrom": {"Al": [[4.218, 4.187, 6.085], [9.208, 9.476, 3.346], [3.896, 3.862, 1.358], [5.602, 5.156, 3.672], [10.318, 3.545, 4.317], [3.714, 0.998, 2.668]], "Ga": [[5.654, 1.661, 7.533], [4.716, 9.0, 2.007], [1.16, 5.239, 8.675], [5.848, 9.442, 8.101], [5.212, 0.412, 10.412], [7.734, 5.73, 9.606], [10.489, 0.513, 8.204], [5.853, 6.369, 7.09], [3.505, 7.66, 4.544], [3.219, 7.255, 8.176], [2.841, 10.627, 7.847]], "In": [[9.247, 8.448, 7.812], [2.469, 2.362, 10.027], [10.102, 3.961, 0.519], [1.594, 2.94, 6.758], [6.691, 8.506, 4.741]], "O": [[0.208, 4.529, 7.2], [3.342, 9.027, 3.263], [5.885, 9.538, 9.932], [1.777, 7.398, 4.979], [9.331, 5.744, 1.336], [4.765, 8.607, 5.527], [2.676, 9.002, 8.665], [5.322, 4.076, 2.308], [7.011, 6.78, 5.787], [10.041, 9.874, 9.315], [5.147, 7.745, 8.152], [7.418, 9.39, 7.168], [8.274, 2.744, 0.776], [3.485, 0.564, 9.698], [0.081, 9.715, 3.947], [9.862, 7.385, 6.091], [2.2, 10.341, 6.071], [4.728, 0.017, 7.313], [1.462, 1.214, 8.115], [2.736, 3.834, 5.246], [0.215, 2.245, 5.351], [9.153, 1.781, 8.092], [1.338, 10.402, 0.882], [5.683, 4.222, 5.162], [3.123, 2.315, 1.69], [4.794, 0.095, 1.482], [8.906, 7.723, 3.32], [6.419, 5.206, 8.383], [8.801, 4.215, 9.352], [7.921, 10.18, 4.425], [0.793, 7.626, 1.476], [6.28, 1.504, 9.294], [10.12, 10.21, 6.685], [6.709, 6.42, 0.218], [2.09, 0.642, 3.262], [7.31, 5.43, 3.31], [9.128, 10.427, 1.858], [4.15, 6.084, 3.931], [0.577, 2.331, 0.104], [3.558, 6.241, 9.712], [10.379, 2.829, 2.682], [9.01, 7.089, 9.335], [4.484, 3.005, 7.359], [4.246, 3.458, 10.464], [2.348, 3.837, 8.525], [6.219, 8.26, 2.693], [6.939, 1.579, 6.199], [0.704, 5.46, 10.393], [2.663, 5.021, 1.807], [0.354, 5.158, 4.093], [3.767, 8.215, 0.653], [1.51, 6.758, 7.732], [8.97, 4.162, 5.413], [4.728, 0.881, 4.096], [4.105, 5.763, 6.912], [7.616, 2.313, 3.444]], "Zn": [[2.355, 5.015, 3.7], [4.474, 4.564, 8.943], [7.976, 2.376, 9.645], [8.638, 6.142, 4.911], [8.338, 0.254, 6.398], [8.915, 1.538, 2.204], [6.584, 0.885, 4.13], [7.311, 3.248, 5.169], [3.912, 10.345, 5.207], [1.498, 9.319, 2.542], [7.221, 3.754, 2.064], [2.391, 6.528, 0.639], [2.615, 9.559, 10.519], [10.514, 6.532, 2.768], [7.584, 6.835, 1.928], [9.278, 3.666, 7.445], [1.135, 1.665, 1.886], [0.651, 6.118, 5.996], [5.214, 7.426, 10.289], [0.959, 0.569, 4.804], [10.282, 10.129, 0.386], [0.589, 8.816, 5.645], [10.272, 6.997, 0.051]]}}, "structure_relaxed_by_dft": {"cubic_cell_side_angstrom": 10.729, "positions_angstrom": {"Al": [[4.185, 4.18, 6.057], [9.179, 9.446, 3.331], [3.891, 3.847, 1.343], [5.591, 5.144, 3.653], [10.278, 3.533, 4.308], [3.697, 1.013, 2.676]], "Ga": [[5.638, 1.665, 7.505], [4.723, 8.983, 2.017], [1.146, 5.24, 8.658], [5.844, 9.414, 8.079], [5.218, 0.427, 10.396], [7.7, 5.699, 9.581], [10.471, 0.514, 8.181], [5.836, 6.329, 7.065], [3.505, 7.635, 4.542], [3.216, 7.223, 8.136], [2.846, 10.589, 7.835]], "In": [[9.23, 8.425, 7.779], [2.449, 2.338, 10.007], [10.078, 3.946, 0.527], [1.585, 2.929, 6.753], [6.693, 8.508, 4.785]], "O": [[0.207, 4.519, 7.178], [3.346, 9.027, 3.276], [5.897, 9.517, 9.918], [1.763, 7.359, 4.924], [9.297, 5.723, 1.338], [4.756, 8.58, 5.544], [2.689, 8.961, 8.655], [5.311, 4.044, 2.306], [7.0, 6.749, 5.769], [10.036, 9.827, 9.281], [5.157, 7.705, 8.151], [7.4, 9.361, 7.103], [8.261, 2.725, 0.767], [3.488, 0.556, 9.676], [0.079, 9.69, 3.93], [9.83, 7.36, 6.066], [2.177, 10.287, 6.066], [4.72, 0.016, 7.281], [1.475, 1.217, 8.102], [2.705, 3.816, 5.222], [0.19, 2.239, 5.354], [9.123, 1.771, 8.042], [1.353, 10.401, 0.886], [5.657, 4.227, 5.153], [3.094, 2.316, 1.685], [4.78, 0.114, 1.497], [8.893, 7.695, 3.318], [6.392, 5.14, 8.349], [8.796, 4.203, 9.321], [7.915, 10.174, 4.409], [0.783, 7.634, 1.455], [6.278, 1.509, 9.26], [10.107, 10.185, 6.654], [6.676, 6.379, 0.234], [2.081, 0.654, 3.282], [7.3, 5.406, 3.301], [9.09, 10.378, 1.836], [4.142, 6.073, 3.884], [0.546, 2.3, 0.084], [3.536, 6.205, 9.682], [10.358, 2.831, 2.67], [8.953, 7.086, 9.31], [4.432, 2.987, 7.322], [4.254, 3.404, 10.431], [2.334, 3.83, 8.52], [6.223, 8.252, 2.728], [6.923, 1.589, 6.171], [0.688, 5.455, 10.382], [2.65, 5.002, 1.778], [0.341, 5.14, 4.076], [3.766, 8.178, 0.671], [1.479, 6.768, 7.706], [8.944, 4.156, 5.405], [4.706, 0.918, 4.109], [4.063, 5.765, 6.867], [7.613, 2.307, 3.431]], "Zn": [[2.339, 4.999, 3.67], [4.445, 4.524, 8.92], [7.974, 2.362, 9.61], [8.617, 6.122, 4.883], [8.339, 0.284, 6.363], [8.903, 1.516, 2.199], [6.56, 0.892, 4.116], [7.284, 3.252, 5.144], [3.884, 10.316, 5.182], [1.504, 9.315, 2.548], [7.22, 3.747, 2.044], [2.376, 6.521, 0.628], [2.622, 9.53, 10.505], [10.496, 6.52, 2.757], [7.566, 6.832, 1.93], [9.236, 3.67, 7.41], [1.123, 1.66, 1.888], [0.648, 6.091, 5.97], [5.195, 7.396, 10.261], [0.926, 0.564, 4.813], [10.272, 10.084, 0.385], [0.594, 8.78, 5.63], [10.216, 6.994, 0.05]]}}, "run_times": ["melt and quench on the learned potential PET-MAD-S 1.6 (with VASP's single points, to correct its pressure), 6 runs (99 to 101 atoms): 2,603 to 3,588 s each on 16 vCPUs (AMD EPYC).", "r²SCAN+rVV10 relaxation in VASP, 6 runs (99 to 101 atoms): 408 to 2,087 s each on 16 vCPUs (AMD EPYC).", "r²SCAN response to a field in VASP, 4 runs (101 atoms): 2,448 to 3,935 s each on 16 vCPUs (AMD EPYC).", "r²SCAN+rVV10 force constants in VASP, 4 runs (101 atoms): 982 to 2,583 s each on 16 vCPUs (AMD EPYC).", "r²SCAN+rVV10 elastic constants in VASP, 6 runs (99 to 101 atoms): 2,808 to 4,848 s each on 16 vCPUs (AMD EPYC, Intel Xeon).", "HSE06 levels in VASP, 4 runs (101 atoms): 279 to 445 s each on 16 vCPUs (AMD EPYC).", "r²SCAN optical spectrum in VASP, 4 runs (101 atoms): 1,087 to 2,253 s each on 16 vCPUs (AMD EPYC, Intel Xeon)."]}